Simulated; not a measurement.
{"formula": "MgZr2O5", "space_group": "Cmcm", "property": "band gap under pressure", "method": {"name": "r²SCAN, from cells of slightly less and more volume with the shape and atoms relaxed, at 0 K", "program": "dft", "known_error": "In our tests of r²SCAN on nine mostly stiff crystals without moments, the gap's dE/d ln V was on average 1.0 eV from the measured one and its dE/dP 7 meV per GPa, though a soft crystal's error per GPa can be many times that."}, "notes": ["The remaining notes are on the crystal's structure and ground state.", "The gap in r²SCAN is typically 20 to 30% too narrow, by our tests."], "values": {"gap_slope_with_pressure_meV_per_GPa": 12.6, "gap_slope_with_log_volume_eV": -1.93, "least_direct_gap_slope_with_log_volume_eV": -1.68, "hydrostatic_bulk_modulus_GPa": 153}, "structure": {"cell": {"a": 3.975, "b": 10.375, "c": 10.458}, "sites": [["Mg", "4c", 0, 0.185, 0.25], ["Zr", "8f", 0, 0.1369, 0.5691], ["O", "4c", 0, 0.769, 0.25], ["O", "8f", 0, 0.0486, 0.1138], ["O", "8f", 0, 0.3048, 0.069]], "relaxed_in": "r²SCAN", "starting_structure": "a calculated one from the Open Quantum Materials Database"}, "ground_state": {"method": "r²SCAN", "program": "dft", "energy_above_hull_meV_per_atom": 54, "band_gap_eV": 4.92, "magnetic_order": "none"}, "notes_on_the_results": {"notes": ["With 2% less and more volume (steps of 0.02 in ln V), and the shape and atoms relaxed, the pressure changes by +3.18 and −2.94 GPa, which is a bulk modulus of 153 GPa. Each 1% of volume changes a by 0.29%, b by 0.28% and c by 0.43%.", "The r²SCAN gap changes by +38 meV when squeezed and by −39 meV when stretched, so dE/d ln V is −1.93 eV and dE/dP is 12.6 meV per GPa.", "The least direct gap changes by +32 meV when squeezed and by −35 meV when stretched, so its dE/d ln V is −1.68 eV and its dE/dP is 11.0 meV per GPa."]}, "run_times": {"this_property": ["r²SCAN relaxation in a fixed cell, 6 runs (16 atoms, 180 k-points): from 8 s (1 step) to 16 s (5 steps) on 16 vCPUs (AMD EPYC), summing to 69 s.", "r²SCAN single point with band energies, 3 runs (16 atoms, 48 k-points, bands at 31 k-points): 8 to 14 s each on 4 vCPUs (AMD EPYC), summing to 31 s.", "Together these used 20 vCPU-minutes."]}}